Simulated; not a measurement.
{"series": "Wet etching of SnF₃–NHSn(OH)₃, with 3 further water molecules", "what_changes": "the etchant", "about": "These values are gathered from the members' own records, and the series may have further members that aren't given here. A pair of members is compared in the methods that have both. The methods disagree on it if two put it in opposite orders, each by more than any stated margin, and it's otherwise too close to tell if one is within that margin. Signs are counted likewise. A percentage is null where the mean size is within the margin. Agreement between methods doesn't show that they're right.", "quantities": [{"quantity": "the free-energy barrier at 25 °C, in kJ/mol, as the largest rise from the separate reactants, their complex or an intermediate", "methods_and_checks": ["Each cluster is a free molecule, whose name gives the bond that breaks after a dash, or as atoms 1 and 2 of its SMILES, and one step's rate isn't a film's etch rate. The functionals' values are def2-TZVPD single points by PySCF 2.15.1, in SMD water unless another continuum is named, on B3LYP-D4's structures, which a learned potential proposed, and with B3LYP-D4's vibrations. Any CCSD(T) is Psi4 1.11's DLPNO, with MP2's correction to the basis limit and ωB97M-V's solvation. The separate reactants are the cluster alone, and the etchant with its waters, each at 1 mol/L but for water, which is pure. Every method's barrier is along the path whose top is the lowest found by ωB97M-V, though it may start from a minimum beside that path, and every method's highest free energy is on that same path, which needn't be the lowest by the other methods. These calculations missed their check against measurements. ωB97M-V's barriers are 13 kJ/mol (17%) off on average for molecules in water, and order 49 of 53 clearly different pairs rightly, but its differences are about as far off as the measured ones are large. Against films' etch rates it's 27 kJ/mol (30%) off for Si, Ge and their compounds, and 44 (54%) too low for metals' oxides. It orders only 24 of 35 clear pairs of films rightly, and wrongly makes nitride faster than silica in dilute HF, and Ge slower than Si in H₂O₂.", "A metal starts with at most four neighbours here, fewer than it has in many solids, and so may react far more easily than its film. Its levels include its uptake of water, which is taken to be fast, so they aren't like for like with a nonmetal's. It can take up only the case's own few waters, which it shares with any second metal, so it may still have too few.", {"for": ["OH⁻", "H₃O⁺ (hydrolysis)"], "about": "Water's own path also runs in such a bath, so a barrier above water's doesn't mean that this etchant slows the step."}, {"for": ["HF with H₃O⁺", "HCl"], "about": "The etchant's parts start together, and the cost of bringing them together from a dilute bath is left out."}], "members": [{"member": "water", "note": "Hydrolysis.", "ωB97M-V": 84.0, "PBE0-D3(BJ)": 85.6, "r²SCAN-D4": 90.0, "LC-ωPBE-D3(BJ)": 91.5, "ωB97M-V in C-PCM": 86.4}, {"member": "OH⁻", "note": "Hydrolysis. Its record lists a doubt.", "ωB97M-V": 91.6, "PBE0-D3(BJ)": 87.4, "r²SCAN-D4": 96.8, "LC-ωPBE-D3(BJ)": 96.7, "ωB97M-V in C-PCM": 92.0}, {"member": "H₃O⁺ (hydrolysis)", "note": "Hydrolysis.", "ωB97M-V": 89.5, "PBE0-D3(BJ)": 88.8, "r²SCAN-D4": 92.3, "LC-ωPBE-D3(BJ)": 94.9, "ωB97M-V in C-PCM": 96.7}, {"member": "HF", "note": "Binding first. Its record lists a doubt.", "ωB97M-V": 96.0, "PBE0-D3(BJ)": 96.3, "r²SCAN-D4": 100.7, "LC-ωPBE-D3(BJ)": 101.2, "ωB97M-V in C-PCM": 88.2}, {"member": "F⁻", "note": "Binding first. Its record lists a doubt.", "ωB97M-V": 105.5, "PBE0-D3(BJ)": 111.5, "r²SCAN-D4": 111.4, "LC-ωPBE-D3(BJ)": 114.3, "ωB97M-V in C-PCM": 105.6}, {"member": "HF₂⁻", "note": "Binding first.", "ωB97M-V": 109.2, "PBE0-D3(BJ)": 117.9, "r²SCAN-D4": 110.4, "LC-ωPBE-D3(BJ)": 116.9, "ωB97M-V in C-PCM": 105.5}, {"member": "HF with H₃O⁺", "note": "Binding first. Its zero leaves out the coming together of HF and H₃O⁺ from a dilute bath, whose free energy is +21 kJ/mol by ωB97M-V at 1 mol/L, from three waters round each.", "ωB97M-V": 88.1, "PBE0-D3(BJ)": 98.1, "r²SCAN-D4": 90.3, "LC-ωPBE-D3(BJ)": 97.7, "ωB97M-V in C-PCM": 74.0}, {"member": "H₃PO₄", "note": "Binding first.", "ωB97M-V": 87.4, "PBE0-D3(BJ)": 99.3, "r²SCAN-D4": 92.4, "LC-ωPBE-D3(BJ)": 98.1, "ωB97M-V in C-PCM": 80.8}, {"member": "HCl", "note": "Binding first. Its zero leaves out the coming together of Cl⁻ and H₃O⁺ from a dilute bath, whose free energy is +22 kJ/mol by ωB97M-V at 1 mol/L, from three waters round each. Its record lists a doubt.", "ωB97M-V": 96.5, "PBE0-D3(BJ)": 90.2, "r²SCAN-D4": 98.8, "LC-ωPBE-D3(BJ)": 99.4, "ωB97M-V in C-PCM": 102.7}, {"member": "H₂O₂, keeping its O–O bond", "note": "Binding first.", "ωB97M-V": 81.8, "PBE0-D3(BJ)": 85.0, "r²SCAN-D4": 82.6, "LC-ωPBE-D3(BJ)": 88.6, "ωB97M-V in C-PCM": 86.6}], "agreement": {"margin": 4.0, "all methods": {"on_each_member's_sign": {"agree": 10, "disagree": 0}, "on_each_pair's_order": {"agree": 16, "disagree": 13, "too_close_to_tell": 16}}, "PBE0-D3(BJ) against ωB97M-V": {"on_each_member's_sign": {"agree": 10, "disagree": 0}, "on_each_pair's_order": {"agree": 25, "disagree": 3, "too_close_to_tell": 17}, "mean_difference": 3.05, "mean_absolute_difference_as_percent_of_the_mean_size": 5.7, "mean_absolute_difference_in_changes_between_members_as_percent_of_their_mean_size": 70.2}, "r²SCAN-D4 against ωB97M-V": {"on_each_member's_sign": {"agree": 10, "disagree": 0}, "on_each_pair's_order": {"agree": 32, "disagree": 0, "too_close_to_tell": 13}, "mean_difference": 3.61, "mean_absolute_difference_as_percent_of_the_mean_size": 3.9, "mean_absolute_difference_in_changes_between_members_as_percent_of_their_mean_size": 22.4}, "LC-ωPBE-D3(BJ) against ωB97M-V": {"on_each_member's_sign": {"agree": 10, "disagree": 0}, "on_each_pair's_order": {"agree": 29, "disagree": 0, "too_close_to_tell": 16}, "mean_difference": 6.97, "mean_absolute_difference_as_percent_of_the_mean_size": 7.5, "mean_absolute_difference_in_changes_between_members_as_percent_of_their_mean_size": 27.2}, "ωB97M-V in C-PCM against ωB97M-V": {"on_each_member's_sign": {"agree": 10, "disagree": 0}, "on_each_pair's_order": {"agree": 27, "disagree": 4, "too_close_to_tell": 14}, "mean_difference": -1.11, "mean_absolute_difference_as_percent_of_the_mean_size": 5.7, "mean_absolute_difference_in_changes_between_members_as_percent_of_their_mean_size": 78.0}}}, {"quantity": "the path's highest free energy above the separate reactants at 25 °C, in kJ/mol", "methods_and_checks": ["Each cluster is a free molecule, whose name gives the bond that breaks after a dash, or as atoms 1 and 2 of its SMILES, and one step's rate isn't a film's etch rate. The functionals' values are def2-TZVPD single points by PySCF 2.15.1, in SMD water unless another continuum is named, on B3LYP-D4's structures, which a learned potential proposed, and with B3LYP-D4's vibrations. Any CCSD(T) is Psi4 1.11's DLPNO, with MP2's correction to the basis limit and ωB97M-V's solvation. The separate reactants are the cluster alone, and the etchant with its waters, each at 1 mol/L but for water, which is pure. Every method's barrier is along the path whose top is the lowest found by ωB97M-V, though it may start from a minimum beside that path, and every method's highest free energy is on that same path, which needn't be the lowest by the other methods. These calculations missed their check against measurements. ωB97M-V's barriers are 13 kJ/mol (17%) off on average for molecules in water, and order 49 of 53 clearly different pairs rightly, but its differences are about as far off as the measured ones are large. Against films' etch rates it's 27 kJ/mol (30%) off for Si, Ge and their compounds, and 44 (54%) too low for metals' oxides. It orders only 24 of 35 clear pairs of films rightly, and wrongly makes nitride faster than silica in dilute HF, and Ge slower than Si in H₂O₂.", "A metal starts with at most four neighbours here, fewer than it has in many solids, and so may react far more easily than its film. Its levels include its uptake of water, which is taken to be fast, so they aren't like for like with a nonmetal's. It can take up only the case's own few waters, which it shares with any second metal, so it may still have too few.", {"for": ["OH⁻", "H₃O⁺ (hydrolysis)"], "about": "Water's own path also runs in such a bath, so a barrier above water's doesn't mean that this etchant slows the step."}, {"for": ["HF with H₃O⁺", "HCl"], "about": "The etchant's parts start together, and the cost of bringing them together from a dilute bath is left out."}], "members": [{"member": "water", "ωB97M-V": -96.6, "PBE0-D3(BJ)": -81.3, "r²SCAN-D4": -111.7, "LC-ωPBE-D3(BJ)": -89.5, "ωB97M-V in C-PCM": -106.0}, {"member": "OH⁻", "ωB97M-V": -159.7, "PBE0-D3(BJ)": -143.5, "r²SCAN-D4": -168.7, "LC-ωPBE-D3(BJ)": -148.0, "ωB97M-V in C-PCM": -188.2}, {"member": "H₃O⁺ (hydrolysis)", "ωB97M-V": -84.3, "PBE0-D3(BJ)": -68.2, "r²SCAN-D4": -95.7, "LC-ωPBE-D3(BJ)": -75.5, "ωB97M-V in C-PCM": -83.2}, {"member": "HF", "ωB97M-V": -88.3, "PBE0-D3(BJ)": -78.2, "r²SCAN-D4": -106.4, "LC-ωPBE-D3(BJ)": -86.6, "ωB97M-V in C-PCM": -89.2}, {"member": "F⁻", "ωB97M-V": -102.9, "PBE0-D3(BJ)": -77.4, "r²SCAN-D4": -114.5, "LC-ωPBE-D3(BJ)": -85.3, "ωB97M-V in C-PCM": -131.3}, {"member": "HF₂⁻", "ωB97M-V": -113.3, "PBE0-D3(BJ)": -83.8, "r²SCAN-D4": -131.5, "LC-ωPBE-D3(BJ)": -95.2, "ωB97M-V in C-PCM": -140.3}, {"member": "HF with H₃O⁺", "ωB97M-V": -124.6, "PBE0-D3(BJ)": -89.8, "r²SCAN-D4": -129.6, "LC-ωPBE-D3(BJ)": -108.1, "ωB97M-V in C-PCM": -136.5}, {"member": "H₃PO₄", "ωB97M-V": -97.2, "PBE0-D3(BJ)": -77.6, "r²SCAN-D4": -111.2, "LC-ωPBE-D3(BJ)": -88.2, "ωB97M-V in C-PCM": -117.2}, {"member": "HCl", "ωB97M-V": -118.2, "PBE0-D3(BJ)": -103.5, "r²SCAN-D4": -122.7, "LC-ωPBE-D3(BJ)": -110.3, "ωB97M-V in C-PCM": -126.3}, {"member": "H₂O₂, keeping its O–O bond", "ωB97M-V": -81.8, "PBE0-D3(BJ)": -68.3, "r²SCAN-D4": -104.7, "LC-ωPBE-D3(BJ)": -73.2, "ωB97M-V in C-PCM": -90.9}], "agreement": {"margin": 4.0, "all methods": {"on_each_member's_sign": {"agree": 10, "disagree": 0}, "on_each_pair's_order": {"agree": 31, "disagree": 4, "too_close_to_tell": 10}}, "PBE0-D3(BJ) against ωB97M-V": {"on_each_member's_sign": {"agree": 10, "disagree": 0}, "on_each_pair's_order": {"agree": 35, "disagree": 1, "too_close_to_tell": 9}, "mean_difference": 19.5, "mean_absolute_difference_as_percent_of_the_mean_size": 18.3, "mean_absolute_difference_in_changes_between_members_as_percent_of_their_mean_size": 33.8}, "r²SCAN-D4 against ωB97M-V": {"on_each_member's_sign": {"agree": 10, "disagree": 0}, "on_each_pair's_order": {"agree": 37, "disagree": 1, "too_close_to_tell": 7}, "mean_difference": -13.0, "mean_absolute_difference_as_percent_of_the_mean_size": 12.2, "mean_absolute_difference_in_changes_between_members_as_percent_of_their_mean_size": 26.7}, "LC-ωPBE-D3(BJ) against ωB97M-V": {"on_each_member's_sign": {"agree": 10, "disagree": 0}, "on_each_pair's_order": {"agree": 36, "disagree": 1, "too_close_to_tell": 8}, "mean_difference": 10.7, "mean_absolute_difference_as_percent_of_the_mean_size": 10.0, "mean_absolute_difference_in_changes_between_members_as_percent_of_their_mean_size": 23.0}, "ωB97M-V in C-PCM against ωB97M-V": {"on_each_member's_sign": {"agree": 10, "disagree": 0}, "on_each_pair's_order": {"agree": 38, "disagree": 2, "too_close_to_tell": 5}, "mean_difference": -14.2, "mean_absolute_difference_as_percent_of_the_mean_size": 13.5, "mean_absolute_difference_in_changes_between_members_as_percent_of_their_mean_size": 49.5}}}, {"quantity": "the free energy of the whole reaction with the neutral reagent, between separate molecules with no explicit water at 25 °C, in kJ/mol", "methods_and_checks": ["Each cluster is a free molecule, whose name gives the bond that breaks after a dash, or as atoms 1 and 2 of its SMILES, and one step's rate isn't a film's etch rate. The functionals' values are def2-TZVPD single points by PySCF 2.15.1, in SMD water unless another continuum is named, on B3LYP-D4's structures, which a learned potential proposed, and with B3LYP-D4's vibrations. Any CCSD(T) is Psi4 1.11's DLPNO, with MP2's correction to the basis limit and ωB97M-V's solvation. The separate reactants are the cluster alone, and the etchant with its waters, each at 1 mol/L but for water, which is pure.", "Against eight measured equilibria, ωB97M-V's net reactions are 28 kJ/mol (109%) too favourable for the four in which HF replaces a borate's OH, and 6 (47%) off on average for the rest.", {"for": ["HF"], "about": "Against the NBS tables (Wagman et al., J. Phys. Chem. Ref. Data 11, Suppl. 2, 1982), ωB97M-V in SMD hydrates a lone HF 14 kJ/mol (43%) too weakly, and a water 4 kJ/mol (16%) too strongly, which by itself makes the side with HF too high."}], "members": [{"member": "water", "ωB97M-V": -7.0, "PBE0-D3(BJ)": -6.3, "r²SCAN-D4": -12.0, "LC-ωPBE-D3(BJ)": -3.6, "CCSD(T)": -4.6, "ωB97M-V in C-PCM": -8.9}, {"member": "HF", "ωB97M-V": -6.5, "PBE0-D3(BJ)": -4.3, "r²SCAN-D4": -13.3, "LC-ωPBE-D3(BJ)": -5.1, "CCSD(T)": -1.8, "ωB97M-V in C-PCM": -3.3}, {"member": "H₃PO₄", "ωB97M-V": 12.1, "PBE0-D3(BJ)": 13.0, "r²SCAN-D4": 8.6, "LC-ωPBE-D3(BJ)": 12.6, "CCSD(T)": 13.2, "ωB97M-V in C-PCM": 11.8}, {"member": "HCl", "ωB97M-V": -46.9, "PBE0-D3(BJ)": -49.8, "r²SCAN-D4": -51.1, "LC-ωPBE-D3(BJ)": -41.3, "CCSD(T)": -43.5, "ωB97M-V in C-PCM": -48.8}, {"member": "H₂O₂, keeping its O–O bond", "ωB97M-V": 27.7, "PBE0-D3(BJ)": 25.8, "r²SCAN-D4": 15.1, "LC-ωPBE-D3(BJ)": 32.7, "CCSD(T)": 31.2, "ωB97M-V in C-PCM": 25.7}], "agreement": {"margin": 4.0, "all methods": {"on_each_member's_sign": {"agree": 3, "disagree": 0, "too_close_to_tell": 2}, "on_each_pair's_order": {"agree": 9, "disagree": 0, "too_close_to_tell": 1}}, "PBE0-D3(BJ) against ωB97M-V": {"on_each_member's_sign": {"agree": 5, "disagree": 0}, "on_each_pair's_order": {"agree": 9, "disagree": 0, "too_close_to_tell": 1}, "mean_difference": -0.2, "mean_absolute_difference_as_percent_of_the_mean_size": 8.6, "mean_absolute_difference_in_changes_between_members_as_percent_of_their_mean_size": 7.7}, "r²SCAN-D4 against ωB97M-V": {"on_each_member's_sign": {"agree": 5, "disagree": 0}, "on_each_pair's_order": {"agree": 9, "disagree": 0, "too_close_to_tell": 1}, "mean_difference": -6.42, "mean_absolute_difference_as_percent_of_the_mean_size": 32.0, "mean_absolute_difference_in_changes_between_members_as_percent_of_their_mean_size": 12.4}, "LC-ωPBE-D3(BJ) against ωB97M-V": {"on_each_member's_sign": {"agree": 4, "disagree": 0, "too_close_to_tell": 1}, "on_each_pair's_order": {"agree": 9, "disagree": 0, "too_close_to_tell": 1}, "mean_difference": 3.18, "mean_absolute_difference_as_percent_of_the_mean_size": 15.9, "mean_absolute_difference_in_changes_between_members_as_percent_of_their_mean_size": 8.2}, "CCSD(T) against ωB97M-V": {"on_each_member's_sign": {"agree": 4, "disagree": 0, "too_close_to_tell": 1}, "on_each_pair's_order": {"agree": 9, "disagree": 0, "too_close_to_tell": 1}, "mean_difference": 3.02, "mean_absolute_difference_as_percent_of_the_mean_size": 15.1, "mean_absolute_difference_in_changes_between_members_as_percent_of_their_mean_size": 4.9}, "ωB97M-V in C-PCM against ωB97M-V": {"on_each_member's_sign": {"agree": 4, "disagree": 0, "too_close_to_tell": 1}, "on_each_pair's_order": {"agree": 9, "disagree": 0, "too_close_to_tell": 1}, "mean_difference": -0.58, "mean_absolute_difference_as_percent_of_the_mean_size": 9.3, "mean_absolute_difference_in_changes_between_members_as_percent_of_their_mean_size": 7.1}}}]}